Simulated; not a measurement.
{"formula": "MgGeN2", "space_group": "Cm", "property": "point defect", "of": {"defect": "Li on Mg's site", "site": ["Mg", "2a", 0.2491, 0, 0.7536]}, "method": {"name": "DD-RSH-CAM supercell at one k-point, with the atoms held where r²SCAN left them after a search in PBEsol, and corrected for its size", "program": "VASP 6.6.1, with our DFT code for the band gap and the permittivities, and pydefect 0.10.1 for the correction", "known_error": "Four deep acceptors' levels were 0.4 to 1.2 eV deeper than measured."}, "notes": ["Charges from +1 to −1 were calculated, in a supercell of 80 atoms whose images lie 10.5 Å apart. There, at one mean-value k-point, away from Γ, VASP relaxed nine defect structures with PBEsol, and then, with r²SCAN, the best at each charge that the defect held. A relaxation stops, often at its first step in the second functional, once it is predicted to gain under 4 meV more in the first or 8 meV in the second, and that gain is counted. One that runs out of steps may have up to 50 meV left. The size correction (after Kumagai and Oba) uses a static permittivity of 7.8 to 10.1 by axis. Of two sites it is on the one that is lowest at a charge of −1, by 0.07 eV in PBEsol. Its other charges were started only there, and on another site its levels may differ.", "Only the nearest neighbours are listed, so longer bonds may be left out.", "The remaining notes are on the crystal's structure and ground state.", "The gap in r²SCAN is typically 20 to 30% too narrow, by our tests."], "caution": "Some of these results are doubtful; see the notes after them.", "structure": {"cell": {"a": 10.547, "b": 3.149, "c": 5.738, "beta": 98.56}, "sites": [["Mg", "2a", 0, 0, 0], ["Mg", "2a", 0.2491, 0, 0.7536], ["Ge", "2a", 0.4955, 0, 0.5144], ["Ge", "2a", 0.7463, 0, 0.2661], ["N", "2a", 0.2004, 0, 0.0944], ["N", "2a", 0.4428, 0, 0.7956], ["N", "2a", 0.6728, 0, 0.5405], ["N", "2a", 0.9296, 0, 0.3325]], "relaxed_in": "r²SCAN", "starting_structure": "a calculated one from the Alexandria database"}, "values": {"host_band_gap_eV": 3.4, "stable_charges": [0, -1], "further_charges_may_be_stable": true, "transition_levels": [{"charges": "0/-1", "above_valence_band_eV": 1.27, "below_conduction_band_eV": 2.13}]}, "ground_state": {"method": "r²SCAN", "program": "our DFT code", "energy_above_hull_meV_per_atom": 99, "magnetic_order": "none"}, "notes_on_the_results": {"notes": ["VASP then ran DD-RSH-CAM on three of the defect's structures and on the perfect cell, with the atoms held. Those are the states that were stable in r²SCAN or might become so, and the hybrid hasn't tested any other charge. The valence-band top is the perfect cell's highest level, moved by r²SCAN's step from its k-point to the true top, and the gap of 3.4 eV is DD-RSH-CAM's by our DFT code. DD-RSH-CAM's share of exact exchange falls from 100% at short range to 20% at long range, which is the inverse of the crystal's electronic permittivity, and is half way between at 0.3 Å.", "As the Fermi level rises through the gap, the defect's charge goes from 0 to −1. (0/−1) lies 1.27 eV above the valence-band top and 2.13 eV below the conduction-band bottom. No positive state was found to be stable in the gap (but no starting structure put a second hole into the first one's distortion).", "Counting from the valence-band top, the study from r²SCAN's energies, in HSE06's gap of 2.8 eV, has (0/−1) at 0.82 eV. That puts (0/−1) 1.94 eV below HSE06's conduction-band bottom. That study's energy at a charge of 0 isn't plain r²SCAN's, whose self-interaction tends to spread a carrier. The trapped hole's energy is taken from its orbital, as calculated in the same structure without that carrier.", "At a charge of −1, it has 4 N at 1.99 to 2.10 Å, where Mg had 4 N at 2.02 to 2.09 Å. At a charge of 0, with one unpaired electron and 66% of the atoms' spin on one N, it has 4 N at 2.03 to 2.09 Å, where Mg had 4 N at 2.02 to 2.09 Å.", "At a charge of 0, DD-RSH-CAM leaves a force of 0.8 eV/Å, net of any in the perfect cell, on an atom, so that state might gain up to some tenths of an eV by relaxing. With self-interaction taken out, the study in r²SCAN traps a hole 0.82 eV from the valence-band top, at a charge of 0. Methods can differ by half an eV or more on such a carrier, even on one structure.", "The remaining notes are on the crystal's structure and ground state.", "The crystal lies 99 meV per atom above another structure of this formula, one from the Materials Project in space group Pna2_1."]}, "run_times": {"this_property": ["Our DFT code, r²SCAN DFPT permittivity and Born charges with their ground state (8 atoms, 160 k-points, further k-points of its own for the field's response): 24 s on 16 vCPUs (AMD EPYC).", "Our DFT code, RPA@r²SCAN dielectric matrix at one q-point with its ground state (8 atoms, 9 k-points, 846 empty bands, 150 eV screening cutoff): 16 s on 4 vCPUs (Intel Xeon).", "Our DFT code, DD-RSH-CAM single point (8 atoms, 96 k-points): 13 min on 16 vCPUs (Intel Xeon).", "Our DFT code, DD-RSH-CAM's screened stand-in single point with band energies (8 atoms, 96 k-points, bands at 2 k-points): 12 min on 16 vCPUs (Intel Xeon).", "Our DFT code, r²SCAN single point (8 atoms, 96 k-points): 9 s on 4 vCPUs (Intel Xeon).", "Our DFT code, HSE06 single point with band energies (8 atoms, 96 k-points, bands at 2 k-points): 14 min on 16 vCPUs (Intel Xeon).", "Our DFT code, r²SCAN single point with band energies (8 atoms, 225 k-points, bands at 4 k-points): 12 s on 4 vCPUs (Intel Xeon).", "Our DFT code, r²SCAN DFPT Γ-point phonons, permittivity and Born charges with their ground state (8 atoms, 160 k-points, further k-points of its own for the field's response): 42 s on 16 vCPUs (Intel Xeon).", "pydefect, finite-size charge corrections, 15 runs: 2 to 3 s each on 4 vCPUs (AMD EPYC), summing to 31 s.", "Its runs, timed or not, include those on the perfect crystal, and the semilocal search for the defect's structures."]}}